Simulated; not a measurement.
{"material": "amorphous SiO₂/largely crystalline HfO₂ with an oxide layer of 75% Zr and 25% Pr", "family": "dipole layers between amorphous silica and largely crystalline hafnia", "design": {"dopant": "Pr", "codopant": "Zr", "share": 75}, "added_cations_1e14_per_cm2": {"Pr": 1.81, "Zr": 5.44}, "method": "Learned potentials made this structure. NEP89 quenched the two films, and PET-MAD relaxed them, and then, with every mass set to 25 u, melted the middle of the stack at 5000 K, held it at 3200 K for 4.5 ps, cooled it to 1400 K in 9 ps and then to 100 K, and relaxed it. r²SCAN in our DFT code at 500 eV (PAW, Γ point, dipole correction) then relaxed it for up to 12 steps, towards 0.12 eV/Å. Atoms tagged 0 stayed where the potentials put them, and those tagged 2 moved as one body. The undoped stacks' and crystalline oxides' values were calculated beforehand in our DFT code, with the same PAW files. A threshold shift is the vacuum step of a blank, which is the same stack with a layer of HfO₂, less this stack's. The learned potential is poor for open 4f shells, so it melted La in place of Pr, and only the DFT relaxation tells the two apart. There Pr is trivalent, with its 4f electrons held in the core, so their levels are left out of the gap.", "check_against_measurements": "This method missed its check: for six elements, differences between mean shifts were 0.32 V off, where 0.25 was allowed and predicting no change gives 0.44. That supports a large change's direction, and not its size. The other quantities are unchecked. No measured shift was compared for Pr. No measured shift was compared for Zr.", "limits": "There is no silicon channel, gate metal or fixed charge, and the layer was put at the interface by hand. The potentials have no explicit long-range electrostatics. PET-MAD's energies favour large dipoles more than r²SCAN's do, so it probably exaggerates differences between layers. The slab's free faces can set its gap. The melt's height is fixed by an assumed volume for each oxide, which the added thickness mostly repeats.", "note": "This is one small glass. Its step scatters from glass to glass by 0.6 to 1.2 V, depending on the layer, so only the mean of many is a prediction. A state's shares are as our DFT code divides it among the atoms, and another division would give other shares.", "caution": "Some of these results are doubtful; see the notes after them.", "zero_of_the_shifts": "The blank only adds HfO₂ to HfO₂, which should shift nothing, yet its vacuum step lies 0.26 ± 0.05 V from that of the stack with no layer, for an unknown cause. So the zero of these shifts is unsure by about that much, and those from the blank were mostly more negative than the measured ones.", "threshold_shift_of_all_cells_V": {"mean": -0.261, "standard_error": 0.068, "cells": 128, "mean_from_the_stack_with_no_layer": 0.004}, "r2SCAN": {"vacuum_step_hafnia_less_silica_eV": -1.186, "slab_gap_eV": 4.113, "highest_filled_state_shares": {"O": 0.95, "Si": 0.0, "Hf": 0.04, "Zr": 0.0, "Pr": 0.0}, "lowest_empty_state_shares": {"O": 0.36, "Si": 0.01, "Hf": 0.1, "Zr": 0.47, "Pr": 0.07}, "threshold_shift_V": 0.27, "largest_force_left_eV_per_angstrom": 0.104, "dopants": {"Pr": {"effective_coordination_number": 4.12, "oxygen_bond_angstrom": 2.373, "share_of_its_oxygens_on_Si": 0.38, "share_of_its_oxygens_on_Hf": 0.5}, "Zr": {"effective_coordination_number": 5.51, "oxygen_bond_angstrom": 2.097, "share_of_its_oxygens_on_Si": 0.32, "share_of_its_oxygens_on_Hf": 0.54}}, "Si_O_Si_bridges": 42, "oxygens_on_one_Si": 12, "O_O_bonds": 0}, "structure_from_the_learned_potentials": {"cell_angstrom": [10.5, 10.5, 30.0], "elements": "O O O O O O O O O O Si O O Si O Si O Si Si Si O O Si O Si Si O O O O O O O O O Si Si Si Si O O O O Si Si Si Si O O O O O O Si O Si Si Si O Si Si O O O Si O O O O O O O O O Hf O O Hf O O O O Hf Hf O Hf Hf O O O O O O O Hf Hf Hf O O O Hf O O O O Hf O O O O O Hf Hf O O O O Hf O O O Hf Hf O O Hf Hf O O O Hf O Hf O O Hf Hf O Hf O Hf O O O O O O Zr O Zr Zr Zr O O O O Zr O O O O Zr O O Pr Pr O", "tags": "11111101011001100110110011000111111010000000110010101101010001010100000021221212222211112112111112211221111222121222221121212211222221111121221111111111111111111111111", "positions_angstrom": [[0.35, 2.451, 11.686], [2.554, 7.152, 12.509], [9.8, 9.886, 11.332], [1.381, 0.487, 10.253], [9.628, 4.699, 11.49], [9.216, 3.175, 13.792], [4.453, 9.65, 7.145], [9.97, 8.162, 13.58], [8.537, 1.467, 6.696], [8.465, 7.086, 10.854], [3.611, 5.959, 12.376], [7.376, 3.233, 5.383], [0.946, 4.693, 7.385], [3.918, 2.921, 12.453], [7.936, 3.147, 16.299], [6.876, 3.673, 9.307], [5.668, 2.308, 6.908], [6.679, 1.893, 11.953], [1.544, 2.051, 10.656], [7.638, 4.477, 6.424], [7.416, 4.763, 10.329], [7.009, 2.104, 9.569], [7.037, 1.801, 6.168], [3.736, 7.984, 9.204], [0.324, 7.834, 14.944], [10.46, 10.274, 9.917], [4.227, 7.091, 6.797], [0.634, 2.072, 6.976], [2.06, 8.692, 7.278], [7.726, 9.007, 12.568], [3.297, 4.403, 12.666], [4.267, 5.958, 10.89], [4.885, 8.945, 15.64], [8.178, 2.413, 11.645], [2.155, 4.084, 15.901], [10.15, 5.696, 7.409], [1.181, 5.292, 16.406], [1.544, 3.213, 7.714], [5.978, 0.838, 9.555], [6.539, 0.26, 5.791], [0.088, 8.867, 9.111], [5.784, 6.479, 8.774], [7.687, 3.846, 7.922], [4.573, 2.698, 8.034], [7.28, 7.607, 11.858], [4.911, 7.118, 9.973], [0.469, 8.68, 7.529], [9.09, 5.178, 6.284], [5.922, 7.917, 10.981], [5.279, 3.87, 8.949], [2.963, 8.044, 20.429], [10.352, 9.984, 6.753], [2.979, 2.179, 11.386], [9.283, 9.449, 12.802], [9.738, 0.863, 8.883], [9.506, 3.209, 12.2], [5.798, 6.813, 7.166], [8.835, 5.588, 10.374], [4.536, 1.378, 8.99], [9.944, 0.983, 7.283], [3.575, 8.362, 7.615], [6.716, 1.595, 13.563], [6.461, 5.6, 6.337], [6.094, 0.556, 11.16], [6.073, 9.755, 7.008], [5.498, 3.071, 11.876], [9.519, 5.755, 8.902], [6.605, 8.215, 6.856], [3.15, 3.108, 7.373], [6.627, 10.364, 8.424], [1.504, 2.949, 9.302], [10.481, 7.232, 7.012], [4.571, 1.518, 22.799], [1.098, 6.436, 19.687], [1.068, 8.239, 24.189], [1.066, 9.492, 22.606], [4.596, 8.06, 18.511], [6.317, 5.654, 23.089], [9.348, 0.192, 13.804], [1.071, 6.767, 22.801], [6.317, 4.279, 24.559], [8.065, 9.494, 22.606], [9.818, 5.656, 23.089], [4.57, 2.987, 24.191], [10.39, 2.934, 19.848], [1.102, 1.164, 20.26], [0.432, 10.099, 17.394], [9.421, 8.046, 20.684], [8.068, 6.77, 22.799], [2.123, 6.407, 17.162], [6.264, 8.349, 20.711], [1.071, 4.241, 22.609], [7.704, 5.495, 18.793], [4.854, 0.185, 18.935], [4.264, 3.832, 20.316], [0.852, 8.189, 20.71], [3.583, 3.14, 16.937], [2.82, 1.839, 24.616], [2.818, 4.28, 24.567], [6.196, 3.027, 20.718], [7.951, 4.337, 20.503], [9.813, 1.841, 24.616], [2.82, 7.091, 24.617], [6.353, 0.292, 20.994], [7.526, 8.306, 18.374], [6.354, 6.935, 19.327], [2.784, 4.219, 18.642], [6.318, 9.531, 24.564], [8.068, 1.522, 22.79], [4.568, 6.769, 22.797], [4.938, 5.477, 18.922], [9.816, 0.405, 23.09], [4.466, 9.401, 20.522], [6.317, 7.088, 24.616], [9.818, 7.09, 24.615], [4.574, 9.494, 22.604], [4.565, 4.242, 22.608], [2.818, 0.405, 23.089], [3.009, 5.372, 20.938], [9.87, 0.371, 21.035], [1.067, 1.517, 22.806], [4.132, 9.743, 17.299], [4.57, 8.238, 24.189], [9.757, 5.189, 21.021], [2.818, 9.532, 24.558], [8.068, 2.989, 24.185], [6.464, 1.5, 19.377], [2.8, 0.179, 20.959], [8.068, 4.246, 22.603], [6.323, 1.838, 24.614], [8.067, 8.239, 24.19], [9.816, 4.282, 24.56], [6.32, 0.402, 23.088], [4.095, 2.203, 13.87], [0.395, 6.229, 15.275], [1.108, 4.468, 20.429], [8.094, 9.485, 20.402], [6.964, 0.192, 15.631], [1.068, 2.99, 24.193], [9.766, 1.12, 16.481], [2.819, 5.652, 23.094], [9.813, 9.532, 24.561], [2.489, 2.781, 20.67], [7.916, 3.022, 18.832], [8.08, 0.39, 18.95], [1.009, 1.436, 18.225], [0.71, 9.599, 19.292], [3.536, 8.226, 13.979], [4.246, 9.894, 13.299], [3.071, 6.473, 18.912], [6.687, 4.298, 17.408], [9.752, 2.729, 17.825], [5.132, 2.886, 18.425], [5.079, 4.034, 16.081], [7.182, 6.539, 13.047], [0.047, 4.463, 17.299], [5.145, 0.586, 14.6], [1.779, 8.497, 14.794], [2.253, 9.599, 17.104], [6.912, 5.972, 16.177], [10.027, 8.615, 16.195], [8.435, 1.544, 14.94], [6.5, 5.646, 21.0], [4.101, 1.134, 16.368], [7.499, 8.308, 16.152], [6.387, 4.871, 14.16], [4.594, 6.411, 13.645]]}, "structure_after_r2SCAN": {"cell_angstrom": [10.5, 10.5, 30.0], "elements": "O O O O O O O O O O Si O O Si O Si O Si Si Si O O Si O Si Si O O O O O O O O O Si Si Si Si O O O O Si Si Si Si O O O O O O Si O Si Si Si O Si Si O O O Si O O O O O O O O O Hf O O Hf O O O O Hf Hf O Hf Hf O O O O O O O Hf Hf Hf O O O Hf O O O O Hf O O O O O Hf Hf O O O O Hf O O O Hf Hf O O Hf Hf O O O Hf O Hf O O Hf Hf O Hf O Hf O O O O O O Zr O Zr Zr Zr O O O O Zr O O O O Zr O O Pr Pr O", "tags": "11111101011001100110110011000111111010000000110010101101010001010100000021221212222211112112111112211221111222121222221121212211222221111121221111111111111111111111111", "positions_angstrom": [[0.343, 2.46, 11.681], [2.546, 7.16, 12.452], [9.74, 9.924, 11.299], [1.368, 0.476, 10.257], [9.636, 4.72, 11.473], [9.185, 3.222, 13.766], [4.453, 9.65, 7.145], [9.96, 8.216, 13.513], [8.537, 1.467, 6.696], [8.447, 7.102, 10.842], [3.586, 5.948, 12.338], [7.376, 3.233, 5.383], [0.946, 4.693, 7.385], [3.893, 2.944, 12.397], [7.754, 3.215, 16.19], [6.876, 3.673, 9.307], [5.668, 2.308, 6.908], [6.66, 1.944, 11.922], [1.532, 2.043, 10.649], [7.638, 4.477, 6.424], [7.416, 4.769, 10.322], [7.009, 2.104, 9.564], [7.037, 1.801, 6.168], [3.736, 7.984, 9.204], [0.268, 7.868, 14.893], [10.448, 10.274, 9.908], [4.227, 7.091, 6.797], [0.634, 2.072, 6.976], [2.06, 8.692, 7.278], [7.691, 9.029, 12.552], [3.22, 4.401, 12.591], [4.276, 5.95, 10.871], [4.83, 8.963, 15.594], [8.168, 2.445, 11.625], [2.017, 4.129, 15.822], [10.15, 5.696, 7.409], [1.047, 5.334, 16.334], [1.544, 3.213, 7.714], [5.978, 0.838, 9.555], [6.539, 0.26, 5.791], [0.088, 8.867, 9.111], [5.784, 6.479, 8.774], [7.687, 3.846, 7.922], [4.573, 2.698, 8.034], [7.263, 7.616, 11.851], [4.91, 7.121, 9.968], [0.469, 8.68, 7.529], [9.09, 5.178, 6.284], [5.908, 7.936, 10.972], [5.279, 3.87, 8.949], [2.8, 8.124, 20.365], [10.352, 9.984, 6.753], [2.977, 2.15, 11.353], [9.241, 9.491, 12.77], [9.738, 0.863, 8.883], [9.502, 3.237, 12.18], [5.798, 6.813, 7.166], [8.829, 5.607, 10.368], [4.536, 1.378, 8.99], [9.944, 0.983, 7.283], [3.575, 8.362, 7.615], [6.664, 1.684, 13.535], [6.461, 5.6, 6.337], [6.082, 0.584, 11.164], [6.073, 9.755, 7.008], [5.474, 3.119, 11.829], [9.519, 5.755, 8.902], [6.605, 8.215, 6.856], [3.15, 3.108, 7.373], [6.627, 10.364, 8.424], [1.504, 2.949, 9.302], [10.481, 7.232, 7.012], [4.394, 1.614, 22.727], [0.932, 6.523, 19.616], [0.891, 8.335, 24.116], [0.889, 9.589, 22.533], [4.429, 8.128, 18.455], [6.14, 5.751, 23.016], [9.305, 0.246, 13.758], [0.894, 6.864, 22.729], [6.14, 4.376, 24.486], [7.887, 9.591, 22.534], [9.641, 5.752, 23.016], [4.393, 3.084, 24.118], [10.226, 3.018, 19.78], [0.943, 1.258, 20.199], [0.326, 10.178, 17.336], [9.26, 8.149, 20.639], [7.89, 6.867, 22.726], [1.97, 6.461, 17.091], [6.092, 8.464, 20.64], [0.894, 4.338, 22.536], [7.524, 5.585, 18.73], [4.71, 0.254, 18.866], [4.091, 3.925, 20.246], [0.687, 8.268, 20.649], [3.467, 3.202, 16.848], [2.643, 1.936, 24.544], [2.64, 4.377, 24.495], [6.028, 3.138, 20.647], [7.779, 4.437, 20.434], [9.636, 1.938, 24.544], [2.643, 7.188, 24.544], [6.198, 0.408, 20.928], [7.384, 8.38, 18.316], [6.184, 7.04, 19.271], [2.648, 4.298, 18.555], [6.14, 9.628, 24.492], [7.891, 1.619, 22.718], [4.391, 6.866, 22.725], [4.786, 5.559, 18.876], [9.638, 0.501, 23.017], [4.281, 9.485, 20.453], [6.14, 7.185, 24.543], [9.641, 7.187, 24.542], [4.397, 9.59, 22.531], [4.388, 4.339, 22.535], [2.64, 0.502, 23.016], [2.834, 5.462, 20.858], [9.698, 0.474, 20.955], [0.89, 1.614, 22.733], [4.038, 9.793, 17.22], [4.392, 8.335, 24.116], [9.584, 5.277, 20.944], [2.641, 9.628, 24.485], [7.891, 3.085, 24.112], [6.294, 1.596, 19.313], [2.63, 0.262, 20.886], [7.891, 4.343, 22.53], [6.146, 1.934, 24.541], [7.89, 8.336, 24.117], [9.639, 4.379, 24.488], [6.143, 0.499, 23.016], [4.07, 2.24, 13.82], [0.261, 6.26, 15.203], [0.932, 4.563, 20.351], [7.931, 9.584, 20.329], [6.916, 0.194, 15.54], [0.891, 3.087, 24.121], [9.636, 1.191, 16.448], [2.642, 5.749, 23.021], [9.636, 9.629, 24.489], [2.317, 2.872, 20.598], [7.756, 3.12, 18.757], [7.905, 0.497, 18.879], [0.867, 1.52, 18.17], [0.558, 9.668, 19.218], [3.505, 8.219, 13.926], [4.198, 9.901, 13.254], [2.91, 6.542, 18.844], [6.54, 4.387, 17.354], [9.601, 2.8, 17.775], [4.965, 2.964, 18.347], [4.935, 4.137, 16.015], [7.165, 6.555, 13.032], [-0.092, 4.523, 17.24], [5.091, 0.607, 14.537], [1.755, 8.469, 14.771], [2.152, 9.732, 17.03], [6.812, 6.025, 16.11], [9.948, 8.671, 16.116], [8.367, 1.593, 14.884], [6.351, 5.765, 20.936], [4.06, 1.181, 16.287], [7.44, 8.343, 16.079], [6.38, 4.842, 14.147], [4.558, 6.372, 13.618]]}, "notes_on_the_results": {"known_limit": "Where our DFT code holds a lanthanide's 4f shell in the core, it uses pslibrary's PAW files with an added f projector. That projector was set by agreement with VASP, so a repeat in VASP isn't wholly independent. "}, "run_times": ["melt and quench of 2 cells with the learned potential PET-MAD, 64 runs (167 atoms): 2,138 to 7,939 s each on 4 vCPUs (AMD EPYC, Intel Xeon).", "r²SCAN relaxation in our DFT code, 128 runs (167 atoms): 136 to 1,283 s each on 16 vCPUs (AMD EPYC, Intel Xeon).", "HSE06 single point in our DFT code, 4 runs (167 atoms): 531 to 1,352 s each on 16 vCPUs (AMD EPYC, Intel Xeon)."]}